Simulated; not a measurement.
{"formula": "BaB2Se6", "space_group": "Cmce", "property": "Bader charges", "method": {"name": "r²SCAN, with Bader's analysis of the density", "program": "our DFT code", "known_error": "In our tests on over 100 crystals, our DFT code's and VASP's mean charges of an element differed by 0.01 e in the median, and by about 0.3 e at most, in perchlorates, where our DFT code's match a calculation with all the electrons."}, "notes": ["Sites are numbered by element in the order of the structure's list, and are given only where an element's atoms differ by 0.05 e or more.", "A Bader charge is not an oxidation state: in a salt it's usually smaller, and in an alloy it also counts how the atoms share the space.", "Our own script averages the atoms' charges, and gives any maximum of the density on a bond between two like atoms of a non-metal or metalloid to those atoms.", "The remaining notes are on the crystal's structure and ground state.", "The gap in r²SCAN is typically 20 to 30% too narrow, by our tests."], "structure": {"cell": {"a": 11.398, "b": 7.715, "c": 10.515}, "sites": [["Ba", "4a", 0, 0, 0], ["B", "8d", 0.3867, 0, 0], ["Se", "8f", 0, 0.0993, 0.3634], ["Se", "16g", 0.208, 0.1853, 0.5921]], "relaxed_in": "r²SCAN", "starting_structure": "a measured one from the Crystallography Open Database"}, "values": {"mean_charges_e": {"Ba": 1.54, "B": 0.88, "Se": -0.55}, "charges_of_unlike_sites_e": {"Se1": -0.74, "Se2": -0.45}, "mean_basin_volumes_Å3": {"Ba": 29.6, "B": 6.3, "Se": 31.5}}, "ground_state": {"method": "r²SCAN", "program": "our DFT code", "energy_above_hull_meV_per_atom": 4, "magnetic_order": "none"}, "run_times": {"this_property": ["Our DFT code, r²SCAN single point with Bader charges (18 atoms, 96 k-points): 39 s on 4 vCPUs (AMD EPYC)."]}}